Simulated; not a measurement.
{"formula": "InAl3N4", "space_group": "Cm", "property": "core-level shift in X-ray photoemission", "of": {"line": "N 1s", "reference": "TiN, in space group 225"}, "method": {"name": "r²SCAN without spin–orbit coupling, with a core electron taken out of one atom in a supercell of 64 atoms, and the valence electrons relaxed (ΔSCF). Our own script subtracts the reference crystal's result", "program": "VASP 6.6.1, with our DFT code and pydefect 0.10.1 for a charged supercell's images", "known_error": "In our tests on 31 lines of mostly covalent crystals with a gap and no oxygen or halogen, it missed the measured shifts by 0.3 eV on average, usually too high, and by about 0.9 in diamond, AlN and ZnS, while in ionic oxides most shifts were about 1 eV too high."}, "notes": ["The hole leaves the supercell charged. The screening part includes a correction of +0.46 eV for its periodic images, with the electrons' permittivity of 4.7 to 5.0 that our DFT code gives in r²SCAN.", "Counted from the valence band's top, as the known error's measurements of such crystals are too, a shift tells as much of that top as of the atom's charge. Counted from the Fermi level, as most spectra are, the line would lie higher by up to that top's real distance from the conduction band. The top is r²SCAN's, whose error differs between kinds of state, so a small shift between two crystals with unlike tops may be the functional's.", "The sites of N are numbered as the structure lists them, and a value without a site is the mean over its atoms.", "A positive shift is a higher binding energy than the reference's. The initial-state part is from the level's depth in the ground state, and the screening part is positive where the hole is screened less well than in the reference. Satellites, vibrations and surfaces are left out.", "The level's depth is from the crystal's own cell, and the screening part from two runs of the supercell with the same settings, with the hole and without. There the hole's atom is a species of its own, and the others may have softer PAW files.", "The reference was calculated at its measured structure.", "The remaining notes are on the crystal's structure and ground state.", "The gap in r²SCAN is typically 20 to 30% too narrow, by our tests."], "values": {"binding_energy_from_the_valence_band_top_eV": 395.2, "binding_energy_shift_eV": -1.97, "initial_state_part_eV": -3.16, "screening_part_eV": 1.19, "binding_energy_from_the_valence_band_top_by_site_eV": {"N1": 395.27, "N2": 394.86, "N3": 395.47, "N4": 395.18}, "binding_energy_shift_by_site_eV": {"N1": -1.9, "N2": -2.31, "N3": -1.7, "N4": -1.99}, "initial_state_part_by_site_eV": {"N1": -3.07, "N2": -3.39, "N3": -3.0, "N4": -3.19}, "screening_part_by_site_eV": {"N1": 1.17, "N2": 1.09, "N3": 1.29, "N4": 1.2}, "counted_from": "the valence band's top", "reference_counted_from": "the Fermi level"}, "structure": {"cell": {"a": 11.774, "b": 3.202, "c": 5.575, "beta": 117.84}, "sites": [["In", "2a", 0, 0, 0], ["Al", "2a", 0.2443, 0, 0.5813], ["Al", "2a", 0.4968, 0, 0.5036], ["Al", "2a", 0.7546, 0, 0.0932], ["N", "2a", 0.2037, 0, 0.2049], ["N", "2a", 0.4232, 0, 0.734], ["N", "2a", 0.6861, 0, 0.6944], ["N", "2a", 0.9375, 0, 0.2983]], "relaxed_in": "r²SCAN", "starting_structure": "an ordered model of a disordered alloy, made by putting other elements into a structure from the Materials Project or the Crystallography Open Database and relaxing it with the learned potential PET-OMat"}, "ground_state": {"method": "r²SCAN", "program": "our DFT code", "energy_above_hull_meV_per_atom": 85, "magnetic_order": "none"}, "run_times": {"this_property": ["Our DFT code, r²SCAN DFPT permittivity and Born charges with their ground state (8 atoms, 192 k-points, further k-points of its own for the field's response): 13 s on 16 vCPUs (AMD EPYC).", "pydefect, image-charge correction: 1 s on 4 vCPUs (Intel Xeon).", "Its runs, timed or not, include those on its reference."]}}